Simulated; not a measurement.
{"formula": "MgCd3S4", "space_group": "P-43m", "property": "point defect", "of": {"defect": "V on Mg's site"}, "method": {"name": "r²SCAN+rVV10 supercell at one k-point, searched from several starting structures in PBEsol, corrected for its size, and set against HSE06's band edges", "program": "VASP 6.6.1, with our DFT code for the band edges and the permittivity, and pydefect 0.10.1 for the correction", "known_error": "Twenty-nine levels of Ti to Cu, nearly all in tetrahedral semiconductors, were 0.2 eV from measured ones on average, but both in gaps of over 3.5 eV were 0.8 too high; formation energies were 0.5 eV off for Schottky and Frenkel pairs, nearly all in halides, and a like calculation of neutral oxygen vacancies was 0.8 eV off."}, "notes": ["Charges from +3 to −3 were calculated, in a supercell of 48 atoms whose images lie 10.0 Å apart. There, at one mean-value k-point, away from Γ, VASP relaxed 36 defect structures with PBEsol, and then, with r²SCAN+rVV10, the best at each charge that the defect held. A relaxation stops, often at its first step in the second functional, once it is predicted to gain under 4 meV more in the first or 8 meV in the second, and that gain is counted. One that runs out of steps may have up to 50 meV left. The size correction (after Kumagai and Oba) uses a static permittivity of 8.1.", "Where V has a partly filled d or f shell, its levels are less sure, since r²SCAN misplaces such a shell.", "The remaining notes are on the crystal's structure and ground state.", "The gap in r²SCAN+rVV10 is typically 20 to 30% too narrow, by our tests."], "caution": "Some of these results are doubtful; see the notes after them.", "values": {"host_band_gap_eV": 2.7, "stable_charges": [2, 1, 0], "transition_levels": [{"charges": "+2/+1", "above_valence_band_eV": 0.31, "below_conduction_band_eV": 2.38}, {"charges": "+1/0", "above_valence_band_eV": 2.14, "below_conduction_band_eV": 0.56}], "formation_energy_with_fermi_level_at_valence_band_top_eV": {"+3": -1.13, "+2": -1.18, "+1": -0.87, "0": 1.27, "-1": 4.84}, "formation_energy_with_fermi_level_in_mid_gap_eV": 0.48, "growth_for_these_energies": {"favours_the_defect": "most", "chemical_potentials_from_elements_at_0_K_eV": {"V": -1.1, "Mg": -1.83}, "in_equilibrium_with": ["the phases into which the crystal would decompose, in its place", "solid MgS from the Materials Project", "solid VS from the Materials Project"]}, "unpaired_electrons": {"+2": 1, "+1": 2, "0": 3}, "capture_of_a_carrier": {"charge_before": 0, "captures": "hole", "zero_phonon_line_eV": 2.14, "relaxation_energy_eV": 0.45, "mean_phonon_energy_meV": 33, "huang_rhys_factor": 13.8, "classical_barrier_to_nonradiative_capture_eV": 1.57, "emission_peak_if_radiative_eV": 1.69, "emission_width_at_300_K_eV": 0.38}}, "structure": {"cell": {"a": 5.798}, "sites": [["Mg", "1a", 0, 0, 0], ["Cd", "3c", 0, 0.5, 0.5], ["S", "4e", 0.2435, 0.2435, 0.2435]], "relaxed_in": "r²SCAN+rVV10", "starting_structure": "a calculated one from the Alexandria database"}, "ground_state": {"method": "r²SCAN+rVV10", "program": "our DFT code", "energy_above_hull_meV_per_atom": 17, "magnetic_order": "none"}, "notes_on_the_results": {"notes": ["Aligned by the mean electrostatic potential, HSE06's valence-band top lies 0.38 eV below r²SCAN+rVV10's, and its conduction-band bottom 0.22 eV above r²SCAN+rVV10's, whose gap is 2.09 eV with the supercell's settings. Unless it is said below, a deep level stays put while those edges move, so its depth changes by that edge's shift.", "At a charge of +2, with one unpaired electron and 85% of the atoms' spin on one V, it has 4 S at 2.26 Å, where Mg had 4 S at 2.45 Å. At a charge of +1, with two unpaired electrons and 91% of the atoms' spin on one V, it has 4 S at 2.33 Å, where Mg had 4 S at 2.45 Å. At a charge of 0, with three unpaired electrons and 92% of the atoms' spin on one V, it has 4 S at 2.42 Å, where Mg had 4 S at 2.45 Å.", "These energies put the crystal 17 meV per atom above its competing phases of other formulas, which is within the functional's error, so it is taken as level with them, which narrows the chemical potentials' range or fixes them.", "At a charge of 0 the defect can capture a hole from the valence-band top, which frees 2.14 eV. The atoms then move, by 2.8 amu^½ Å in mass-weighted distance, and give 0.45 eV to phonons, so the emission peaks at 1.69 eV. Of that relaxation, 0.15 eV is the correction for the cell's size, mostly for the ions' polarisation beyond it. The motion and its forces are only those within the cell. By the forces that set off that motion, the phonons' mean energy is 33 meV, and so the Huang–Rhys factor is 14. That makes the band 0.29 eV wide at half its height in the cold, and 0.38 eV at 300 K. The two states' parabolas cross 1.6 eV up, which is the classical barrier to capture without light. Any error in HSE06's gap passes into these energies. Stiff modes rule the phonons' mean energy, so the Huang–Rhys factor is a lower bound. This isn't the light of a transition within V's own d or f shells, which wasn't calculated. In our tests in GaN, this method's emission peaks were 0.15 to 0.9 eV too low.", "With the Fermi level at the valence-band top, the formation energy is 9.14 eV at a charge of −2 and 13.95 eV at −3. By these runs those charges are never stable, and in a larger cell the defect may not keep them.", "With the Fermi level less than 0.87 eV above the valence-band top its energy is below zero, so it would form until it had pushed the Fermi level back.", "At a charge of +3, where it isn't stable, the last carriers may be the band's own, which only so small a cell holds near the defect. The size correction reaches 1.8 eV, so the energy at a charge of +3 is less sure. The level (+2/+1) lies inside r²SCAN's own valence band, and would leave the gap if it moved with that edge to HSE06's. Only the nearest neighbours are listed, so longer bonds may be left out. HSE06 often makes so wide a gap too narrow, by a few tenths of an eV or, in the widest, by over 2 eV, so levels may lie further from one edge or both than is given, and one just inside the true gap may be missed. The edges' error also passes into the formation energies of charged states, and of those with a shallow or localised carrier."]}, "run_times": {"this_property": ["Our DFT code, r²SCAN single point, 2 runs (8 atoms): 6 s (54 k-points) and 8 s (256 k-points) on 4 vCPUs (AMD EPYC).", "Our DFT code, r²SCAN single point with band energies, 3 runs (8 atoms): from 7 s (54 k-points, bands at 2 k-points) to 9 s (54 k-points, bands at 19 k-points) on 4 vCPUs (AMD EPYC), summing to 24 s.", "Our DFT code, HSE06 single point (8 atoms, 54 k-points): 14 s on 16 vCPUs (AMD EPYC).", "Our DFT code, r²SCAN DFPT Γ-point phonons, permittivity and Born charges with their ground state (8 atoms, 5×5×5 k-mesh, further k-points of its own for the field's response): 25 s on 16 vCPUs (AMD EPYC).", "pydefect, finite-size charge corrections, 42 runs: 1 to 4 s each on 4 vCPUs, summing to 93 s.", "Its runs, timed or not, include those on the perfect crystal, and any on an element, but not those behind its hull of competing phases."]}}